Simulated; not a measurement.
{"formula": "Ag2GeS3", "space_group": "Cmc2_1", "property": "the band gap in LAK, TASK, mTASK or HLE17, semilocal stand-ins for a hybrid", "method": {"name": "a meta-GGA made for gaps, starting from the crystal as relaxed in r²SCAN", "program": "VASP 6.6.1", "settings": {"functional": "TASK"}, "run_in": "TASK", "in_general": "Each meta-GGA is self-consistent on the ground state's structure and magnetic order, without spin–orbit coupling. Against measured gaps, our mean signed errors for s–p semiconductors and for insulators over 4.5 eV were: TASK +0.1 and −0.5 eV, mTASK +0.4 and +0.5, LAK −0.2 and −2.4, HLE17 −0.3 and −1.7, and r²SCAN −0.6 and −2.5. All were low for oxides with empty d shells, and TASK averaged −0.7 in oxides and fluorides. VASP gives the levels, and our own scripts find the band edges. Any check in GPAW calls Libxc through a wrapper of our own for LAK and HLE17, and makes some of its PAW files afresh."}, "values": {"band_gap_in_TASK_in_eV": 1.54, "excess_of_the_least_direct_gap_over_the_band_gap_in_TASK_in_eV": 0.18}, "structure": {"cell": {"a": 11.814, "b": 7.04, "c": 6.451}, "sites": [["Ag", "8b", 0.1549, 0.1475, 0], ["Ge", "4a", 0, 0.3407, 0.4713], ["S", "4a", 0, 0.3592, 0.8348], ["S", "8b", 0.1565, 0.1956, 0.3889]], "relaxed_in": "r²SCAN", "starting_structure": "a calculated one from the Materials Project"}, "notes_on_the_results": {"notes": ["Band gap in TASK, by VASP, on the structure that r²SCAN gave: 1.54 eV, indirect, from a point near k = (1, 0.22, 0.04) to Γ. The least direct gap is 1.72 eV, at Γ. Here k is in the reciprocal axes of the conventional cell.", "Band gap in r²SCAN itself, by our DFT code in the ground state: 0.94 eV, indirect, from a point near k = (1, 0.22, 0) to Γ."]}, "run_times": {"this_calculation": ["VASP, TASK ground state and band-edge search (12 atoms, 72 k-points): 5.9 min on 16 vCPUs (AMD EPYC)."]}}